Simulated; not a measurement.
{"material": "amorphous Zr₇₁Ti₁₄Al₉Hf₆ oxide", "nominal_atomic_percent": {"Al": 3.05, "Hf": 2.03, "O": 66.16, "Ti": 4.74, "Zr": 24.03}, "how_its_cells_were_made": "The learned potential PET-MAD-S 1.6 cooled 6 melts of about 100 atoms (starting temperature 3500 to 3900 K) at 78 to 250 K/ps, with its pressure corrected to DFT's, to 45% of their starting temperature, and then to 300 K in a few ps. VASP, in r²SCAN+rVV10 without spin, then relaxed each glass's atoms and volume at 0 K. Springs kept the hot anions from pairing. So fast a quench leaves more disorder than a real glass has, and the composition may really crystallise or unmix.", "cell": "Number 4 of 6. One cell's values scatter about the glass's.", "atoms_in_the_cell": {"Al": 2, "Hf": 2, "O": 65, "Ti": 5, "Zr": 24}, "structure": {"method": "A learned potential's quench, last relaxed in r²SCAN+rVV10 by our DFT code.", "cubic_cell_side_angstrom": 10.473, "positions_angstrom": {"Al": [[9.15, 8.21, 0.11], [7.8, 4.89, 3.91]], "Hf": [[1.03, 9.73, 9.66], [8.97, 4.69, 9.77]], "O": [[7.71, 1.12, 3.12], [6.69, 0.81, 0.81], [1.73, 2.51, 9.33], [4.81, 9.38, 1.22], [2.81, 0.74, 4.37], [6.27, 7.72, 2.88], [1.94, 5.16, 9.95], [4.98, 1.51, 8.6], [4.25, 3.93, 6.94], [8.92, 8.4, 5.95], [2.11, 6.89, 7.65], [1.96, 2.01, 1.99], [10.29, 6.08, 5.57], [6.46, 9.51, 4.58], [9.75, 7.39, 1.75], [9.72, 3.24, 6.22], [10.27, 1.62, 3.72], [4.77, 7.83, 5.65], [4.76, 3.59, 1.68], [7.18, 3.24, 4.26], [1.43, 10.02, 1.18], [6.91, 5.19, 8.95], [4.07, 6.21, 3.02], [8.73, 9.24, 3.08], [1.35, 6.77, 3.13], [10.06, 0.73, 6.2], [4.91, 1.31, 5.97], [7.37, 0.53, 8.67], [9.54, 4.21, 3.84], [3.12, 9.45, 6.33], [2.92, 7.36, 0.86], [5.48, 8.88, 8.77], [1.2, 8.05, 5.43], [9.87, 5.68, 8.33], [7.59, 0.71, 6.18], [2.0, 1.38, 6.76], [10.19, 4.69, 0.94], [9.43, 9.99, 0.41], [6.91, 7.03, 7.14], [4.59, 6.33, 8.14], [0.71, 9.61, 3.7], [6.58, 5.52, 5.14], [4.38, 3.2, 4.08], [9.81, 1.94, 1.22], [7.41, 8.53, 0.78], [5.08, 0.66, 3.1], [2.94, 9.52, 9.17], [3.57, 8.86, 3.37], [2.12, 4.5, 1.9], [2.95, 5.36, 5.06], [1.65, 3.49, 4.26], [8.59, 8.38, 8.77], [7.48, 3.31, 0.25], [10.11, 0.64, 8.84], [5.61, 6.62, 0.47], [7.13, 5.12, 2.21], [3.84, 1.23, 0.56], [6.92, 3.23, 7.12], [8.27, 6.5, 0.05], [4.3, 4.08, 9.66], [9.28, 2.92, 8.93], [1.59, 3.97, 6.92], [0.5, 9.23, 7.59], [8.36, 6.66, 3.82], [0.42, 7.85, 9.99]], "Ti": [[3.32, 4.56, 3.39], [7.68, 6.91, 1.94], [4.45, 7.59, 1.69], [6.25, 1.61, 7.31], [0.4, 4.39, 5.4]], "Zr": [[10.18, 7.74, 3.92], [0.43, 2.3, 7.77], [0.35, 3.27, 2.43], [10.09, 0.11, 2.29], [4.57, 10.03, 4.95], [6.0, 2.41, 2.87], [6.78, 7.33, 9.16], [3.05, 0.26, 2.22], [5.9, 4.58, 0.31], [1.32, 10.22, 5.6], [6.79, 9.81, 2.44], [3.72, 8.23, 7.83], [1.14, 6.36, 1.03], [8.49, 1.46, 10.21], [3.2, 2.65, 5.74], [0.03, 7.25, 7.29], [8.84, 10.01, 7.4], [2.89, 3.09, 0.35], [6.0, 5.03, 7.03], [6.95, 7.62, 5.19], [2.91, 5.04, 8.26], [2.94, 7.28, 4.59], [5.24, 0.13, 9.96], [8.67, 1.91, 4.89]]}}, "density": {"method": "The volume that VASP's r²SCAN+rVV10 gave after the learned potential's quench.", "known_error": "It was 4% from the measured density (root mean square) in 45 oxide glasses and dense films.", "g_per_cm3": 5.61}, "thermal_conductivity": {"method": "Calculated by the harmonic theory of Allen and Feldman, in r²SCAN+rVV10 without spin, by our plane-wave PAW DFT code. That relaxed the cell's atoms again at its volume, to 0.003 eV/Å, and found its force constants by perturbation theory, at 500 eV and Γ. They were interpolated to 4×4×4 wavevectors, with the long-ranged forces of the Born charges. A mode's diffusivity sums its couplings to the others by the heat flux, and we gave that sum's delta function a Gaussian's standard deviation of 1.2 meV, which is four spacings of the lower half of the modes. The modes have Bose–Einstein statistics, and the structure is frozen at every temperature. Anharmonicity, the long free paths of sound waves, any electrons' heat and a film's interfaces are left out.", "known_error": "It usually reads low, and it failed its check on films. For about 55 bulk oxide glasses at room temperature, it gave a median 0.8 of the measured value, and 0.65 to 1.1 for eight in ten. About a quarter of those were measured as diffusivities, which we multiplied by our own heat capacities. For 19 oxide and nitride films the median was 0.8 too, but that range was 0.5 to 1.6, and it predicted the changes between one laboratory's films no better than assuming none. In–Zn and In–Ga–Zn oxides read 0.45 to 0.75, and no oxide of Hf or Zr could be checked. Other temperatures are nearly unchecked, and the cold values can be much lower still, as Si₃N₄'s was at 100 K.", "cautions": ["Some of these results are doubtful; see the notes after them."], "at_300_k_w_per_m_k": 1.05, "along_x_y_and_z_at_300_k_w_per_m_k": [0.976, 1.11, 1.07], "by_temperature_w_per_m_k": {"100 K": 0.473, "150 K": 0.692, "200 K": 0.853, "250 K": 0.969, "300 K": 1.05, "400 K": 1.15, "500 K": 1.21, "600 K": 1.24}, "notes_on_the_results": {"cautions": ["In this cell, some interpolated modes away from Γ are imaginary, and are left out."]}}, "dielectric_response": {"method": "Perturbation theory in r²SCAN+rVV10 by our DFT code, on a shifted 2×2×2 mesh, with the ions' part from the harmonic modes at Γ. One soft mode can dominate that part in a cell.", "known_error": "These weren't themselves checked against measurements. In 356 oxide cells both constants were a median 2% above those of a method in VASP, whose static constant erred by about 25% against measured oxides. That one was 1.6 to 1.8 times too high for five of nine films with much La or Zr, and only 0.4 to 0.6 of the four highest measured constants, those of Nb₂O₅, SrTa₂O₆, LaLuO₃ and a bismuth borate.", "electronic_dielectric_constant": 4.88, "static_dielectric_constant": 26.3, "mean_born_charges_e": {"Al": 3.14, "Hf": 5.27, "O": -2.57, "Ti": 4.76, "Zr": 5.26}}, "notes_on_the_results": {"remarks": ["1 of the 6 melts showed Bragg peaks at first, and ended amorphous only when cooled again, faster."]}, "run_times": ["r²SCAN+rVV10 relaxation, perturbation theory with a field and Allen–Feldman sums in our DFT code (98 atoms): 469 s on 16 vCPUs (AMD EPYC)."]}